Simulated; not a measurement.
{"formula": "Ni0.233Fe0.767Al", "space_group": "Pm-3m", "property": "random alloy", "of": {"alloy": "Ni1-xFexAl", "x": 0.767}, "method": {"name": "r²SCAN on a special quasirandom cell of 60 atoms, at 0 K and without the entropy of mixing", "program": "The DFT code, and icet 4.0 for the arrangement", "known_error": "We have no test on such alloys, and in our tests on eight alloys of two metals, the mixing energy missed the measured or fitted one by 17 meV per atom on average, and by 48 in Cu–Au."}, "notes": ["Those differ slightly, which adds to the error of any difference between the runs, and can by itself fail a check.", "The cell's spins were started in the antiferromagnetic order that was found for FeAl. No other start was tried, so a lower state may exist, and a real alloy's spins may be disordered. The mixing energy is taken from each end member's own lowest state, which for NiAl has no moments.", "In our tests on metals, r²SCAN made strong magnets' moments 14% too large on average, and gave moments to many that have no magnetic order, which can also shift a mixing energy.", "The distances are means over each shared site's 8 nearest atoms in the structure that is given, and leave out any bond that the cell has formed since.", "The formation energy is relative to ferromagnetic bcc Fe, ferromagnetic fcc Ni and fcc Al.", "Our list of phases has no other structure of this formula, so none was compared.", "r²SCAN puts the magnetic metals Cr, Fe and Co too low in energy beside many of their compounds, so one that has been made can seem unstable, most of all where that element is among its competing phases. In our tests, the formation energies of CoSb, Co₂P, Zr₂Co, HfCo₂, FeGe, FeSi and Cr₃Si lay about 0.1 to 0.2 eV per atom above measured ones, but those of Pt's alloys with Cr or Fe (CrPt₃, FePt, FePt₃ and Fe₃Pt) lay about as far below."], "caution": "Some of these results are doubtful; see the notes after them.", "structure": {"cell": {"a": 2.91}, "sites": [[{"Ni": 0.233, "Fe": 0.767}, "1a", 0, 0, 0], ["Al", "1b", 0.5, 0.5, 0.5]], "relaxed_in": "r²SCAN", "starting_structure": "one between the relaxed NiAl and FeAl, both begun in the structure of NiAl, which is a measured one from the Crystallography Open Database"}, "values": {"mixing_energy_meV_per_atom": 0.2, "interaction_parameter_eV_per_shared_site": 0.002, "formation_energy_eV_per_atom": -0.31, "net_spin_moment_μB_per_atom": null, "mean_sizes_of_spin_moments_in_atomic_spheres_μB": {"Fe": 2.09}, "density_g_per_cm3": 5.64, "volume_Å3_per_atom": 12.28, "volume_above_vegards_law_percent": -0.9, "mean_lengths_of_the_given_structures_bonds_Å": {"Ni–Al": 2.49, "Fe–Al": 2.53}}, "ground_state": {"method": "r²SCAN", "program": "dft", "energy_above_hull_meV_per_atom": 47}, "notes_on_the_results": {"notes": ["The cell didn't keep the structure that is given, since it was strained by 5%, so its values are those of a distorted form.", "Among measured and predicted phases the hull is of Fe3Al4 (C2/m), Fe2Al (P-3m1) and Ni2Al3 (P-3m1), and lies 47 meV per atom below the end members in this structure, from which the mixing energy is taken.", "The mixing energy takes the end members on the cell's own k-points, and would be 0.2 meV per atom with them on their usual meshes. In our tests on small cells of metals, the k-points left errors of up to 4 meV per atom in the mixing energy.", "The cell's net moment of 0.04 μB per atom doesn't count as a value, since it depends on how this one arrangement shares the atoms between the two directions of spin.", "The structure is the supercell's average, in NiAl's symmetry, and the atoms lie up to 0.17 Å from its sites. A learned potential took the relaxation's first steps, and DFT finished it."]}, "run_times": {"this_property": ["r²SCAN single point, 22 runs: from 3 s (2 atoms, 500 k-points, spin-polarised) to 28 s (2 atoms, 4,320 k-points) on 4 vCPUs, summing to 2.4 min.", "r²SCAN single point, 2 runs (spin-polarised): 16 s (4 atoms, 2,160 k-points) and 6.9 min (60 atoms, 144 k-points) on 16 vCPUs (AMD EPYC).", "r²SCAN relaxation, 6 runs: from 4 s (2 atoms, 3,456 k-points, 5 steps) to 15 s (4 atoms, 784 k-points, spin-polarised, 10 steps) on 4 vCPUs, summing to 55 s.", "r²SCAN relaxation, 2 runs (spin-polarised): 13 s (4 atoms, 4,056 k-points, 7 steps) and 5.9 min (60 atoms, 60 k-points, 3 steps) on 16 vCPUs (AMD EPYC).", "r²SCAN single point with band energies (2 atoms, 2,048 k-points, bands at 288 k-points): 3 s on 4 vCPUs (Intel Xeon).", "r²SCAN single point with band energies (4 atoms, 4,056 k-points, bands at 375 k-points, spin-polarised): 9 s on 16 vCPUs (AMD EPYC).", "The learned potential PET-OMat, first guess at the structure, which DFT may not use (2 atoms): 11 s on 4 vCPUs (AMD EPYC).", "r²SCAN single point, 2 runs (2 atoms, spin-polarised): 3 s (500 k-points) and 7 s (2,048 k-points, light settings) on 4 vCPUs.", "r²SCAN relaxation (2 atoms, 3,456 k-points, spin-polarised, 5 steps): 18 s on 4 vCPUs (AMD EPYC).", "The learned potential PET-OMat, relaxations of the shaken end members, with the choice of their supercell (60 atoms): 20 s on 4 vCPUs (AMD EPYC).", "icet and the learned potential PET-OMat, search for a special quasirandom structure, and its relaxation to start DFT from (60 atoms): 17 s on 4 vCPUs (Intel Xeon).", "r²SCAN relaxation, unconverged, 2 runs (60 atoms, 60 k-points, spin-polarised, 6 steps): 9.1 to 9.7 min each on 16 vCPUs (AMD EPYC).", "Together these used 8.9 vCPU-hours.", "Its runs, timed or not, include those on its pure end members."]}}